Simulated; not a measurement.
{"formula": "C15H14O5S", "space_group": "P-1", "property": "refractive index and optical absorption", "method": {"name": "r²SCAN+rVV10 by independent particles, moved to HSE06's gap, without excitons, local fields, phonons or spin–orbit coupling", "program": "dft", "known_error": "In our tests on three crystals of molecules or rare-gas atoms the refractive index was 6 to 9% too high, partly because their relaxed cells are denser than the measured ones."}, "notes": ["Local fields, which are strong in a molecule or a molecular ion, would lower the index most along its bonds, and can halve the birefringence, though they hardly changed a carbonate's.", "The onsets rest on HSE06's gap, which is too narrow in such crystals, and leave out excitons, which lower a real edge and so take back much of that error, or reverse it. In our two tests, that gap lay 0.3 and 0.4 eV above the measured edge of absorption.", "Coordinates of k are in the reciprocal axes of the conventional cell.", "The remaining notes are on the crystal's structure and ground state.", "In a crystal of molecules, the gap in r²SCAN+rVV10 was typically 35 to 45% narrower than by G₀W₀ in our tests."], "caution": "The crystal's structure or ground state is in some doubt; see the notes after the results.", "structure": {"cell": {"a": 7.682, "b": 8.653, "c": 11.069, "alpha": 98.67, "beta": 103.93, "gamma": 105.7}, "sites": [["C", "2i", 0.0188, 0.2969, 0.0953], ["C", "2i", 0.0407, 0.5838, 0.7123], ["C", "2i", 0.0658, 0.3428, 0.2286], ["C", "2i", 0.1403, 0.675, 0.9784], ["C", "2i", 0.1384, 0.2209, 0.0339], ["C", "2i", 0.1733, 0.0146, 0.3798], ["C", "2i", 0.1979, 0.5569, 0.7884], ["C", "2i", 0.2552, 0.9174, 0.461], ["C", "2i", 0.2502, 0.603, 0.9214], ["C", "2i", 0.2961, 0.7804, 0.4067], ["C", "2i", 0.2934, 0.9673, 0.5934], ["C", "2i", 0.3727, 0.6909, 0.4857], ["C", "2i", 0.3724, 0.879, 0.6739], ["C", "2i", 0.3483, 0.0391, 0.8577], ["C", "2i", 0.4082, 0.739, 0.6167], ["H", "2i", 0.0027, 0.5484, 0.6091], ["H", "2i", 0.0677, 0.1679, 0.9324], ["H", "2i", 0.1448, 0.1206, 0.4317], ["H", "2i", 0.178, 0.7109, 0.0819], ["H", "2i", 0.1877, 0.3201, 0.2861], ["H", "2i", 0.1721, 0.1261, 0.0811], ["H", "2i", 0.2669, 0.7451, 0.3041], ["H", "2i", 0.2732, 0.3146, 0.0452], ["H", "2i", 0.1949, 0.0044, 0.8171], ["H", "2i", 0.2639, 0.0768, 0.6322], ["H", "2i", 0.3739, 0.5828, 0.9789], ["H", "2i", 0.404, 0.5823, 0.4474], ["H", "2i", 0.3831, 0.0424, 0.9593], ["H", "2i", 0.4171, 0.1597, 0.8428], ["O", "2i", 0.1372, 0.9846, 0.2637], ["O", "2i", 0.2331, 0.383, 0.5879], ["O", "2i", 0.4169, 0.9161, 0.802], ["O", "2i", 0.4687, 0.4231, 0.7977], ["O", "2i", 0.4866, 0.6497, 0.6961], ["S", "2i", 0.3427, 0.4824, 0.7133]], "relaxed_in": "r²SCAN+rVV10", "starting_structure": "a measured one from the Crystallography Open Database"}, "values": {"refractive_index_at_long_wavelengths": 1.77, "electronic_permittivity": 3.12, "refractive_index_at_589_nm": 1.82, "refractive_index_at_589_nm_by_polarisation": {"at 50° from a": 1.58, "at 45° from a": 1.9, "at 33° from c": 1.96}, "birefringence_at_long_wavelengths": 0.337, "birefringence_at_589_nm": 0.384, "abbe_number": 19, "onset_of_direct_absorption_at_1_per_μm_eV": 3.77, "onset_above_band_gap_eV": 0.22, "onset_of_direct_absorption_at_10_per_μm_eV": 3.82, "direct_absorption_at_589_nm_per_μm": 0, "efficiency_of_an_ideal_solar_cell_0.5_μm_thick_by_direct_absorption_percent": 0.4}, "ground_state": {"method": "r²SCAN+rVV10", "program": "dft", "energy_above_hull_meV_per_atom": 246, "magnetic_order": "none"}, "notes_on_the_results": {"notes": ["Every transition is moved up by 0.84 eV, which makes the least direct gap 3.57 eV, as in HSE06. That is also its band gap, to within 0.02 eV.", "The transition across r²SCAN+rVV10's least direct gap, at the zone-boundary point k = (0.5, −0.5, 0), is forbidden or nearly so: its Kane energy 2|p|²/m is under 0.01 eV. The first transition at that point whose mean Kane energy is 1 eV or more lies 1.32 eV higher.", "Some polarisation reaches 1 per μm at 3.76 eV, and at 4.49 eV all of them do, a spread of 0.73 eV. The first polarisation lies at 6° from b and the last at 51° from a, 62° apart. In between, the strongest absorption falls back to 0.02 per μm, at 4.06 eV.", "Up to 11 eV, the mean ε₂, smoothed by 0.1 eV, has peaks of 1.8 at 3.9 eV, 4.0 at 5.0 eV, 4.8 at 5.4 eV and 0.81 at 8.3 eV.", "The remaining notes are on the crystal's structure and ground state.", "The crystal's relaxation moved far from the starting structure.", "Its volume ends 7% smaller than in the measured structure from which it began. The calculation leaves out thermal and zero-point expansion."]}, "run_times": {"this_property": ["HSE06 single point with band energies (70 atoms, 18 k-points, bands at 6 k-points): 71 s on 32 vCPUs (Intel Xeon).", "r²SCAN+rVV10 single point with independent-particle optics (70 atoms, 36 k-points, 275 bands, k·p interpolation between the k-points): 73 s on 16 vCPUs (Intel Xeon).", "r²SCAN+rVV10 single point with independent-particle optics (70 atoms, 36 k-points, 1 k-point for the optics, 97 empty bands): 78 s on 16 vCPUs (Intel Xeon).", "Together these used 78 vCPU-minutes."]}}